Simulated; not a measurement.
{"formula": "Li2ZrN2", "space_group": "P-3m1", "property": "Bader charges", "method": {"name": "r²SCAN, with Bader's analysis of the density", "program": "our DFT code", "known_error": "In our tests on over 100 crystals, our DFT code's and VASP's mean charges of an element differed by 0.01 e in the median, and by about 0.3 e at most, in perchlorates, where our DFT code's match a calculation with all the electrons."}, "notes": ["A Bader charge is not an oxidation state: in a salt it's usually smaller, and in an alloy it also counts how the atoms share the space.", "Our own script averages the atoms' charges, and gives any maximum of the density on a bond between two like atoms of a non-metal or metalloid to those atoms.", "The remaining notes are on the crystal's structure and ground state.", "The gap in r²SCAN is typically 20 to 30% too narrow, by our tests."], "values": {"mean_charges_e": {"Li": 0.85, "Zr": 2.3, "N": -2.0}, "mean_basin_volumes_Å3": {"Li": 3.0, "Zr": 10.8, "N": 16.9}}, "structure": {"cell": {"a": 3.279, "c": 5.428}, "sites": [["Li", "2d", "1/3", "2/3", 0.3842], ["Zr", "1a", 0, 0, 0], ["N", "2d", "1/3", "2/3", 0.777]], "relaxed_in": "r²SCAN", "starting_structure": "a calculated one from the Materials Project"}, "ground_state": {"method": "r²SCAN", "program": "our DFT code", "energy_above_hull_meV_per_atom": 0, "magnetic_order": "none"}, "run_times": {"this_property": ["Our DFT code, r²SCAN single point with Bader charges (5 atoms, 847 k-points): 2 s on 4 vCPUs (AMD EPYC)."]}}